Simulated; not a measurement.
{"formula": "Sc3Zr2Al", "space_group": "Cmmm", "property": "orbital make-up of the electronic states", "method": {"name": "r²SCAN, with Löwdin's projections of the states", "program": "our DFT code", "known_error": "In our tests on 61 crystals, our DFT code and VASP agreed within 0.05 eV on a centre and 1 point on a share nine times in ten, but another choice of orbitals often changes a share by 10 to 60% of itself, and typically moves a centre by 0.1 eV, or by 0.3 for an early metal's d and 0.7 for a metal's p."}, "notes": ["Our DFT code projects the states on free atoms' orbitals, made orthogonal by Löwdin's method, and our own script averages over energy, so counts and shares are approximate.", "A shell's centre is the mean energy of the middle 80% of its filled states, over all its element's atoms, and its marks are the means around their 10% and 90% points. Its count includes its share of the bonds, so a formally empty shell has one too.", "Energies are from the Fermi level, and states are counted down to −17 eV. A shell may have gaps between its marks, so its centre is a mean and needn't be a level. Weight in a distant band can pull a mark far out, and the centre too.", "Densities of states are of both spins, and are converged to about 5%, except beside narrow peaks and in dips. Those at the Fermi level are averaged over about 0.1 eV, so beside a steep edge they take in its tail.", "The rest of the states lies in shells that aren't named, such as most elements' outer s, or in no orbital, as between the atoms. Most metals' empty p shells aren't projected on, so their neighbours' counts and shares take in part of that weight.", "The d shell of Sc is wide enough to take in part of the neighbours' states, so its weight in the filled states and at the Fermi level can be too high."], "caution": "The crystal's structure or ground state is in some doubt; see the notes after the results.", "structure": {"cell": {"a": 4.392, "b": 13.407, "c": 4.558}, "sites": [["Sc", "2a", 0, 0, 0], ["Sc", "4i", 0, 0.3314, 0], ["Zr", "4j", 0, 0.1641, 0.5], ["Al", "2c", 0.5, 0, 0.5]], "relaxed_in": "r²SCAN", "starting_structure": "a calculated one from the Alexandria database"}, "values": {"filled_shells": {"Sc 3d": {"electrons_per_atom": 1.8, "centre_eV": -1.13, "lower_mark_eV": -2.7, "upper_mark_eV": -0.2}, "Zr 4d": {"electrons_per_atom": 3.2, "centre_eV": -1.14, "lower_mark_eV": -2.6, "upper_mark_eV": -0.3}, "Al 3p": {"electrons_per_atom": 2.7, "centre_eV": -1.92, "lower_mark_eV": -3.6, "upper_mark_eV": -0.5}}, "states_at_the_fermi_level_per_eV_per_atom": 0.78, "mean_states_per_eV_per_atom_in_ranges_from_the_fermi_level": {"−1.5 to 0 eV": 1.14, "−0.3 to 0 eV": 0.89, "0 to 0.3 eV": 0.8, "0 to 1.5 eV": 1.18}, "shares_at_the_fermi_level_percent": {"Sc 3d": 46, "Zr 4d": 37, "Al 3p": 6, "the rest": 11}, "states_at_the_fermi_level_per_eV_per_atom_of_its_element": {"Sc 3d": 0.72, "Zr 4d": 0.85, "Al 3p": 0.28}}, "ground_state": {"method": "r²SCAN", "program": "our DFT code", "energy_above_hull_meV_per_atom": 53, "magnetic_order": "ferromagnetic"}, "notes_on_the_results": {"notes": ["Within 1.5 eV of the Fermi level the density of states, per eV and atom and averaged over about 0.1 eV, is highest (1.46) at +1.15 eV. Within 1.5 eV of the Fermi level it is lowest (0.75) at +0.10 eV.", "The remaining notes are on the crystal's structure and ground state.", "DFT often gives a metal weak moments that the real one lacks, so this one's may not be real."]}, "run_times": {"this_property": ["Our DFT code, r²SCAN single point with density of states (6 atoms, 648 k-points, 3,840-point k-mesh for the density of states, spin-polarised): 52 s on 16 vCPUs (AMD EPYC)."]}}